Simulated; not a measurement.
{"formula": "Tl3Tb2YTe6", "space_group": "C2/m", "property": "refractive index and optical absorption", "method": {"name": "r²SCAN+rVV10 by independent particles, moved to HSE06's gap, without excitons, local fields, phonons or spin–orbit coupling", "program": "our DFT code", "known_error": "We have no test with 4f electrons held in the core, and in our tests on 54 other crystals with direct gaps over 1.2 eV, it missed the refractive index measured below the gap by 3% on average."}, "notes": ["If p, d or f levels of Tl and Te form a band edge, spin–orbit coupling mixes them, which can brighten a weak or forbidden transition, though not one that parity forbids. The 4f electrons of Tb are held in the core, so every transition from or to them is missing, and the real crystal can absorb light below these onsets.", "The onsets share the error of HSE06's gap. In our tests on six semiconductors with 4f electrons in the core, HSE06's gap was narrower than the measured one, mostly an edge of absorption, by 0.35 eV on average and by up to 0.6.", "Coordinates of k are in the reciprocal axes of the conventional cell.", "The remaining notes are on the crystal's structure and ground state.", "Tb is calculated as trivalent, with its 4f electrons held in the core, so their moment and levels are left out. Its PAW file is pslibrary's, regenerated with an added f projector that was set by agreement with VASP.", "Without spin–orbit coupling, a narrow gap in r²SCAN+rVV10 of a compound of Sb, Te, Hg or Tl can be too wide as well as too narrow.", "With spin–orbit coupling a gap in r²SCAN+rVV10 is usually too narrow, so it needn't be nearer the real one than the gap without.", "The ground state's values with spin–orbit coupling are our DFT code's without it, plus the changes that VASP finds in r²SCAN, since our DFT code can't add it with our PAW files that hold 4f electrons in the core."], "caution": "Some of these results are doubtful; see the notes after them.", "structure": {"cell": {"a": 7.648, "b": 13.246, "c": 8.48, "beta": 107.49}, "sites": [["Tl", "2a", 0, 0, 0], ["Tl", "4g", 0, 0.3332, 0], ["Tb", "4h", 0, 0.1666, 0.5], ["Y", "2d", 0, 0.5, 0.5], ["Te", "4i", 0.2392, 0, 0.7164], ["Te", "8j", 0.2385, 0.3335, 0.7162]], "relaxed_in": "r²SCAN+rVV10", "starting_structure": "a calculated one from the Alexandria database"}, "values": {"refractive_index_at_long_wavelengths": 3.0, "electronic_permittivity": 9.02, "refractive_index_at_589_nm": 3.51, "refractive_index_at_589_nm_by_polarisation": {"along b": 3.48, "along a": 3.48, "perpendicular to the ab plane": 3.56}, "birefringence_at_long_wavelengths": 0.07, "birefringence_at_589_nm": 0.073, "abbe_number": null, "onset_of_direct_absorption_at_1_per_μm_eV": 2.33, "onset_above_band_gap_eV": 1.37, "onset_of_direct_absorption_at_10_per_μm_eV": 2.81, "direct_absorption_at_589_nm_per_μm": 0.1, "efficiency_of_an_ideal_solar_cell_0.5_μm_thick_by_direct_absorption_percent": 5.4}, "ground_state": {"method": "r²SCAN+rVV10", "program": "our DFT code", "energy_above_hull_meV_per_atom": 0, "magnetic_order_without_4f_moments": "none"}, "notes_on_the_results": {"notes": ["Every transition is moved up by 0.22 eV, which makes the least direct gap 1.65 eV, as in HSE06. The band gap in HSE06 is 0.96 eV, and without phonons nothing is absorbed between the two.", "The transition across r²SCAN+rVV10's least direct gap, at a point near k = (0, 0.1, 0.5), is forbidden or nearly so: its Kane energy 2|p|²/m is under 0.01 eV. The first transition at that point whose mean Kane energy is 1 eV or more lies 1.19 eV higher.", "Direct absorption that is under 1 per μm, but can still matter in a thick piece, begins at the least direct gap of 1.65 eV.", "The polarisations' onsets lie close together: their spread, from where one reaches 1 per μm to where all do, is 0.03 eV.", "Up to 9 eV, the mean ε₂, smoothed by 0.1 eV, has peaks of 14 at 3.1 eV, 20 at 4.2 eV and 3.1 at 7.5 eV.", "Light of 589 nm lies above the direct gap, so the index there is the real part of a complex one, which we haven't tested and which can change fast with the wavelength. The mean index rises by 0.5564 from 656 to 486 nm, for an Abbe number of 4.5, which doesn't count, since the crystal absorbs at or near those wavelengths.", "Sunlight (AM1.5G) offers 50.4 mA/cm² above the band gap of 0.96 eV, of which a film 500 nm thick on a mirror, with no reflection at its front, absorbs 9.3 by direct transitions. With only the radiative loss of a perfect absorber with that gap, a film's efficiency would be 5.4%. With so indirect a gap a real film also absorbs with a phonon's help, as silicon does, and could be far more efficient.", "Spin–orbit coupling, which is left out, narrows the least direct gap by an estimated 0.24 eV, and may move the onsets by as much. The absorption at 589 nm could then be much stronger.", "The remaining notes are on the crystal's structure and ground state.", "The ground state's band edges weren't searched for again with spin–orbit coupling, so its gap with that may be too wide."]}, "run_times": {"this_property": ["Our DFT code, HSE06 single point with band energies (12 atoms, 36 k-points, bands at 5 k-points): 2.5 min on 32 vCPUs (Intel Xeon).", "Our DFT code, r²SCAN+rVV10 single point with independent-particle optics (12 atoms, 100 k-points, 170 bands, k·p interpolation between the k-points): 87 s on 16 vCPUs (Intel Xeon).", "Our DFT code, r²SCAN+rVV10 single point with independent-particle optics (12 atoms, 100 k-points, 1 k-point for the optics, 36 empty bands): 12 s on 16 vCPUs (AMD EPYC).", "Together these used 1.8 vCPU-hours."]}}